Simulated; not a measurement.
{"formula": "MgGeO3", "space_group": "P2_1/m", "property": "Seebeck coefficient against doping and temperature", "of": {"carriers": "electrons"}, "method": {"name": "Boltzmann equation at a constant relaxation time, on r²SCAN's bands with spin–orbit coupling and without rVV10", "program": "The DFT code and BoltzTraP2 26.3.1", "known_error": "In our only tests with gaps over 1 eV in r²SCAN, on three oxides and TiCoSb, whose gaps reach 2.2 eV, it fell short of all 14 measured coefficients, typically by a third."}, "notes": ["BoltzTraP2 interpolated the bands from 284 k-points that symmetry leaves distinct, and misses further points near the edges by about 1 meV.", "Each mass is that of one parabolic band with as many electrons and the same conductivity or Seebeck coefficient.", "The values without an axis are for grains of all orientations side by side. In so low a symmetry the axes are the conductivity's principal ones, which are found anew at each doping and temperature.", "While one sign of carrier conducts, the coefficient depends on how the relaxation time changes with energy, and not on its length. The second set of values has scattering in proportion to the density of states, which in doped crystals missed measurements by more, nearly always falling short, and sometimes had the wrong sign.", "The highest power factor is sought among the dopings of 10¹⁷ to 10²¹ per cm³ that give the coefficient the carriers' own sign, and leave the Fermi level within 0.5 eV of the gap.", "Doping only moves the Fermi level in the static crystal's bands, which is crude at 10²¹ per cm³. Phonon drag and polarons are left out, and whether the crystal can be so doped or so heated isn't calculated.", "The remaining notes are on the crystal's structure and ground state.", "The gap in r²SCAN+rVV10 is typically 20 to 30% too narrow, by our tests."], "caution": "Some of these results are doubtful; see the notes after them.", "structure": {"cell": {"a": 5.544, "b": 2.977, "c": 7.28, "beta": 99.1}, "sites": [["Mg", "2e", 0.1882, 0.25, 0.1385], ["Ge", "2e", 0.2827, 0.25, 0.6997], ["O", "2e", 0.0713, 0.25, 0.8556], ["O", "2e", 0.5788, 0.25, 0.8145], ["O", "2e", 0.7678, 0.25, 0.4361]], "relaxed_in": "r²SCAN+rVV10", "starting_structure": "a calculated one from the Alexandria database"}, "values": {"net_doping_per_cm3": [1e+18, 1e+19, 1e+20, 1e+21], "seebeck_coefficient_microvolt_per_K": {"300 K": [-374, -186, -56, null], "600 K": [-464, -270, -105, null], "900 K": [-518, -322, -144, null]}, "seebeck_coefficient_with_scattering_by_density_of_states_microvolt_per_K": {"300 K": [-324, -144, -33, null], "600 K": [-414, -222, -68, null], "900 K": [-466, -271, -100, null]}, "seebeck_coefficient_by_axis_microvolt_per_K": {"best conducting": {"300 K": [-374, -187, -57, null], "600 K": [-466, -272, -107, null], "900 K": [-521, -325, -147, null]}, "second": {"300 K": [-373, -186, -55, null], "600 K": [-463, -269, -103, null], "900 K": [-517, -320, -142, null]}, "third": {"300 K": [-373, -186, -55, null], "600 K": [-463, -269, -103, null], "900 K": [-516, -320, -142, null]}}, "conductivity_over_relaxation_time_1e18_per_ohm_m_s": {"300 K": [0.071, 0.7, 6.6, null], "600 K": [0.068, 0.68, 6.4, null], "900 K": [0.066, 0.66, 6.3, null]}, "conductivity_over_relaxation_time_by_axis_1e18_per_ohm_m_s": {"best conducting": {"300 K": [0.087, 0.87, 8.2, null], "600 K": [0.085, 0.84, 8.1, null], "900 K": [0.083, 0.82, 8.0, null]}, "second": {"300 K": [0.063, 0.63, 5.8, null], "600 K": [0.061, 0.6, 5.7, null], "900 K": [0.058, 0.58, 5.5, null]}, "third": {"300 K": [0.062, 0.61, 5.7, null], "600 K": [0.059, 0.59, 5.5, null], "900 K": [0.057, 0.57, 5.4, null]}}, "fermi_level_above_the_conduction_band_bottom_eV": {"300 K": [-0.05, 0.03, 0.19, null], "600 K": [-0.15, -0.02, 0.18, null], "900 K": [-0.27, -0.09, 0.15, null]}, "conductivity_mass_in_electron_masses": {"300 K": [0.4, 0.4, 0.43, null], "600 K": [0.41, 0.41, 0.44, null], "900 K": [0.43, 0.43, 0.45, null]}, "seebeck_mass_in_electron_masses": {"300 K": [0.39, 0.4, 0.41, null], "600 K": [0.4, 0.4, 0.41, null], "900 K": [0.4, 0.41, 0.41, null]}, "highest_power_factor_over_relaxation_time_1e10_W_per_m_K2_s": {"300 K": 2.6, "600 K": 7.3, "900 K": 13}, "doping_at_that_power_factor_per_cm3": {"300 K": 2e+19, "600 K": 6e+19, "900 K": 1e+20}, "seebeck_coefficient_at_that_power_factor_microvolt_per_K": {"300 K": -130, "600 K": -135, "900 K": -134}, "gap_of_these_bands_eV": 3.91}, "ground_state": {"method": "r²SCAN+rVV10", "program": "dft", "energy_above_hull_meV_per_atom": 68, "magnetic_order": "none"}, "notes_on_the_results": {"notes": ["The bands have a gap of 3.91 eV, against a gap of 3.91 eV without spin–orbit coupling.", "Within 0.3 eV of their bottom, the conduction bands have minima at Γ (one valley).", "A null Seebeck coefficient at one doping is where the Fermi level would lie over 0.5 eV beyond the gap, which wasn't calculated.", "The remaining notes are on the crystal's structure and ground state.", "Another structure of this formula, a measured one (COD 9003753) in space group R-3, lies 68 meV per atom below the crystal."]}, "run_times": {"this_property": ["r²SCAN single point, 2 runs (10 atoms): 8 s (84 k-points) and 14 s (320 k-points) on 4 vCPUs (AMD EPYC).", "r²SCAN single point with band energies, 2 runs (10 atoms, 84 k-points): 8 s (bands at 13 k-points) and 16 s (bands at 153 k-points) on 4 vCPUs (AMD EPYC).", "r²SCAN+SOC single point with band energies, 3 runs (10 atoms, 84 k-points): from 7 s (bands at 47 k-points) to 20 s (bands at 95 k-points) on 16 vCPUs, summing to 37 s.", "BoltzTraP2, band interpolation and Boltzmann transport (10 atoms, 10 bands, 284 irreducible k-points): 11 s on 4 vCPUs (Intel Xeon).", "BoltzTraP2, band interpolation and search for valleys (10 atoms, 10 bands, 284 irreducible k-points): 8 s on 4 vCPUs (Intel Xeon).", "Together these used 14 vCPU-minutes."]}}